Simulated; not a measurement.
{"formula": "SnIrSe", "space_group": "P2_1/c", "property": "large polarons", "method": {"name": "r²SCAN, by Fröhlich's model and Feynman's solution of it, from the band masses, the Born charges and the vibrations at Γ", "program": "dft", "known_error": "In our tests on six simple semiconductors and halides, the electrons' coupling lay within 20% of the value that follows from measurements in five (listed by Devreese, arXiv:cond-mat/0004497) and was half of it in CuCl (whose measured phonon we took from memory), and holes, edges of d or f bands and compounds of Pb, Bi or Po weren't tested."}, "notes": ["Spin–orbit coupling is left out. Where an edge is made of the levels of Sn or Ir or Se, other than s levels, it can change that carrier's mass severalfold, and the other values change with the mass.", "Masses are in electron masses, at the polar phonons' energy from each band edge, and α is the Fröhlich coupling. The model leaves out short-range forces, which can trap a carrier whatever its α.", "Here k is in the reciprocal vectors of the cell that is given."], "caution": "Some of these results are doubtful; see the notes after them.", "values": {"electron_frohlich_coupling": 0.585, "electron_polaron_binding_meV": 14, "electron_polaron_mass_m_e": 2.3, "hole_frohlich_coupling": 0.24, "hole_polaron_binding_meV": 5.7, "hole_polaron_mass_m_e": 0.37, "mean_longitudinal_polar_phonon_meV": 24}, "structure": {"cell": {"a": 6.439, "b": 6.377, "c": 6.473, "beta": 113.08}, "sites": [["Sn", "4e", 0.142, 0.1392, 0.3804], ["Ir", "4e", 0.2891, 0.5062, 0.3026], ["Se", "4e", 0.3486, 0.6306, 0.6852]], "relaxed_in": "r²SCAN", "starting_structure": "a calculated one from the Alexandria database"}, "ground_state": {"method": "r²SCAN", "program": "dft", "energy_above_hull_meV_per_atom": 11, "magnetic_order": "none"}, "notes_on_the_results": {"notes": ["ε∞ is 18.78 and ε₀ is 27.5, and 1/ε∞ − 1/ε₀, as a mean over directions, is 0.0168. The longitudinal polar modes that screen most lie between 17 and 27 meV.", "Electrons, at Γ: the conductivity mass is 2.0, and α uses ⟨√m⟩² = 2.1. Summed over the polar modes, α is 0.58, and with a mean phonon of 24 meV the length √(ħ/2mω) is 8.7 Å. The polaron is bound by 14.1 meV, and its mass is 2.3.", "Holes, at a point near k = (0.35, 0, 0.26): the conductivity mass is 0.35, and α uses ⟨√m⟩² = 0.36. Summed over the polar modes, α is 0.24, and with a mean phonon of 24 meV the length √(ħ/2mω) is 21.1 Å. The polaron is bound by 5.7 meV, and its mass is 0.37. Another valley at a point near k = (0.45, 0.5, −0.52), 0.12 eV further from the gap, is left out.", "With so narrow a calculated gap, ε∞ and a light band's mass can be far off, and the polarons' values with them.", "The remaining notes are on the crystal's structure and ground state.", "At its size, the gap in r²SCAN is typically 20 to 40% too narrow, by our tests, and can be under half the real one."]}, "run_times": {"this_property": ["r²SCAN DFPT Γ-point phonons, permittivity and Born charges with their ground state (12 atoms, 96 k-points, 490-point k-mesh for the density and further k-points of its own for the field's response): 11 s on one H100 GPU.", "r²SCAN single point with band energies, 2 runs (12 atoms, 96 k-points): 10 s (bands at 197 k-points) and 20 s (bands at 105 k-points) on 16 vCPUs.", "r²SCAN single point with band energies, 6 runs (12 atoms, 96 k-points): from 20 s (bands at 1 k-point) to 32 s (bands at 10 k-points) on 4 vCPUs (Intel Xeon), summing to 2.7 min.", "Together these used 19 vCPU-minutes and 11 s of an H100."]}}